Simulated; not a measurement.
{"film": "amorphous In–Ga–Zn oxide (In:Ga:Zn = 1:2:1)", "defect": "one added H", "method": "Plane-wave PAW DFT in VASP 6.6.1, with the potentials In_d, Ga_d_GW, Zn, O and H, at 450 eV, in a periodic amorphous cell of about 72 metal atoms, made self-consistent at the one k-point (¼, ¼, ¼). Each run begins with a rough one in PBEsol, which in a charged cell gives a BRMIX warning, as it starts from neutral atoms. Every run is a single point at a structure that r²SCAN relaxed in our DFT code, in a cell that a learned potential had quenched. A defect's structure is a minimum from a search about one site. It needn't be the lowest there, nor its charge the stable one. The cell has one defect for about 100 O, and a uniform background cancels any charge. Its O are matched to the perfect film's by the least movement, which also names any vacant site, and a distance from the defect is from the nearest of that site and its H. r²SCAN and LAK are meta-GGAs, and HSE06 is a screened hybrid. A shift is a core electron's binding energy, as XPS sees it, less its element's mean in the perfect cell. An initial-state shift has no hole, and is that of the depth of r²SCAN's 1s level, for the metals too. A shift with the hole comes from the cost in total energy of taking an electron from one atom's O 1s, In 3d, Ga 2p or Zn 2p shell and out of the cell, while the valence electrons relax, without spin, and the atoms and the other core electrons are held. That cost less the 1s level's depth is set against its mean over eight O, or two atoms of that metal, drawn at random from the perfect cell, and the difference is added to the initial-state shift. A defect's cell is aligned with the perfect one on the levels of the half of the atoms that lie furthest from the defect. The atoms described are any hydroxyl's O, the nearest metal to any H on metal and, where electrons are trapped, the nearby metal or pair of metals whose spheres gain most s electrons in r²SCAN. Beside an H, those must also match the metals that hold the electrons in our DFT code. If that leaves no O or no metal, the most changed one is added, which is that within 4 Å whose 1s level the defect moves most, up or down. In, Ga and Zn count as bonded to O within 2.65, 2.35 and 2.5 Å, and to H within 2.45, 2.2 and 2.25, and H to O within 1.3.", "film's_making": "The film is modelled by 8 cubic, periodic and stoichiometric cells of 171 atoms, with no surface and no hydrogen of their own. A learned potential cooled each from a melt, at 10 K/ps from 1,900 to 700 K, at no pressure. r²SCAN relaxed the cells to zero pressure, though a cube keeps a shear stress of about 1 GPa, and aged them: it put a vacancy (neutral, and +2) or a proton at each O, or a hydride beside each metal atom, relaxed, undid that and relaxed again, and kept any form that was over 0.04 eV lower with no O–O or metal–metal bond. A wider search can still find lower ones. A sputtered or ALD film isn't made so, and its structure may differ.", "known_errors": "An initial-state shift can have the wrong sign beside a defect: in our first 450 or so defects, r²SCAN's hole added 0.4 to 1.0 eV at a hydroxyl, and took 0.3 to 1.0 eV from a metal with trapped electrons, 0.2 ± 0.1 from a hydride's metal and 0.1 ± 0.2 from an O beside a vacancy. Beside a charged defect that was alone, with no free carriers, the shifts would be roughly 0.2 eV higher for each positive charge and lower for each negative one, which can be 100% of them, and that isn't added. The few drawn atoms leave the zero of the shifts with a hole unsure by about 0.04 eV, or 8% of a shift of 0.5 eV. In five defects' cells, a cutoff of 600 eV or four k-points moved r²SCAN's shifts by at most 0.01 eV, or 2% of their mean size. Between gases, such shifts were within about 5% of those of PySCF with all electrons, though each metal had only two or three gases. No larger cell was tried, and no second code has repeated a film.", "lab_check": "Against hydroxyls' measured O 1s shifts in eight crystalline hydroxides and oxyhydroxides, r²SCAN's were 14% (0.16 eV) off on average, mostly too small, which passes our bar of 25%. LAK's and HSE06's were 12% off. In amorphous InGaZnO₄, ZnGa₂O₄ and ZnAl₂O₄, seven separations of O 1s from a metal's line, less the same in that metal's own oxide, were 92% (0.23 eV) off in r²SCAN, which misses that bar, though the sources themselves scatter by 0.1 to 0.3 eV. The shifts of metal–metal bonds in GaSe and InSe had the right sign and were 33% too small, but are too few for a test. No shift at a vacancy or a hydride was checked.", "series": "XPS shifts: added H atoms in amorphous In–Ga–Zn oxide (In:Ga:Zn = 1:2:1)", "cell": {"name": "cell 8, site 91", "atoms_with_no_defect": "In18 Ga36 Zn18 O99", "side_Å": 12.93, "film's_density_g/cm³": 5.66}, "charge": "+1", "hydrogen_is": "a hydroxyl", "atoms_within_4_Å_of_the_defect_or_described_below,_by_their_numbers_in_this_cell,_xyz_in_Å": "H 171: 0.00 0.00 0.00; O 103: 0.32 -0.72 0.58; O 91: 0.76 1.68 -1.12; O 94: -1.98 1.26 0.64; Ga 52: 0.72 -2.33 -0.34; In 15: 1.49 0.26 2.21; O 134: 0.80 2.27 1.68; O 167: 0.75 -1.87 -2.15; In 6: 2.56 0.79 -1.29; Zn 55: -0.54 1.64 -2.49; Ga 53: -1.07 2.05 2.09; Zn 69: -1.20 -1.28 2.62; O 114: -0.47 0.43 3.11; O 76: 3.12 0.33 0.74; Zn 56: 0.40 3.26 -0.08; O 97: -1.71 0.06 -2.88; O 110: -0.77 -3.37 -0.11; Ga 46: -3.37 0.08 1.06; O 125: 2.26 -2.97 0.41; Zn 63: -0.89 -1.66 -3.32; O 124: -0.34 -2.91 2.48; Ga 37: -2.54 2.93 -0.26", "atoms": [{"line": "O 1s of atom 103", "is": "a hydroxyl's O", "neighbours_(and_how_many_O_each_metal_has)": "Ga at 1.89 Å (4 O), In at 2.23 Å (6 O); H at 0.975 Å", "from_the_defect_Å": 0.98, "in_the_perfect_film": "Ga at 1.82 Å (4 O), Zn at 2.03 Å (4 O), In at 2.11 Å (6 O)", "moved_from_there_Å": 0.16, "initial-state_shift_in_r²SCAN_eV": 1.02, "of_which_the_change_from_the_perfect_film_eV": 1.69, "shift_with_the_hole_eV": {"r²SCAN": 1.72, "LAK": 1.86, "HSE06": 1.75}}, {"line": "Zn 2p of atom 69", "is": "the most changed metal within 4 Å", "neighbours": "O at 1.85, 1.86 and 1.92 Å; nearest metal Ga at 3.00 Å", "from_the_defect_Å": 3.15, "in_the_perfect_film": "O at 1.90, 1.91, 2.00 and 2.03 Å; nearest metal Ga at 2.89 Å", "moved_from_there_Å": 0.46, "initial-state_shift_in_r²SCAN_eV": 0.44, "of_which_the_change_from_the_perfect_film_eV": 0.8, "shift_with_the_hole_eV": {"r²SCAN": 0.48, "LAK": 0.44, "HSE06": 0.5}}], "other_atoms_within_4_Å": {"columns": "the atom (and its neighbours), its distance from the defect in Å, its initial-state shift in r²SCAN, and the change in that from the perfect film, in eV", "rows": ["O 91 (InZn2) 2.15 0.03 0.30", "O 94 (Ga3) 2.43 0.28 0.19", "Ga 52 (4 O) 2.46 0.25 0.51", "In 15 (6 O) 2.67 -0.03 0.40", "O 134 (In2GaZn) 2.93 0.19 0.16", "O 167 (Ga2Zn) 2.95 0.26 0.14", "In 6 (5 O) 2.97 0.39 0.08", "Zn 55 (4 O) 3.03 -0.03 0.06", "Ga 53 (5 O) 3.12 0.07 0.16", "O 114 (In2GaZn) 3.18 0.21 0.40", "O 76 (In3Zn) 3.23 0.33 0.04", "Zn 56 (4 O) 3.29 0.23 0.23", "O 97 (InGaZn2) 3.35 0.16 -0.03", "O 110 (Ga3) 3.45 0.22 0.19", "Ga 46 (4 O) 3.53 -0.19 0.10", "O 125 (InGa2) 3.76 0.16 0.20", "Zn 63 (4 O) 3.82 0.13 0.02", "O 124 (Ga2Zn) 3.83 0.14 0.47", "Ga 37 (5 O) 3.89 -0.29 0.09"]}, "initial-state_shifts_in_r²SCAN_of_the_cell's_98_O_other_than_a_hydroxyl's": {"mean_change_from_the_perfect_film_of_the_10_within_4_Å_eV": 0.21, "greatest_eV": {"here": 1.01, "at_the_same_sites_in_the_perfect_film": 0.93}, "number_over_+0.8_eV": {"here": 2, "at_the_same_sites_in_the_perfect_film": 1}}, "rough_addition_to_the_shifts_beside_the_defect_if_it_were_alone,_with_no_background_or_free_carriers,_as_a_point_charge_in_the_film's_calculated_static_permittivity_eV": 0.21, "mean_seconds_for_one_hole_on_16_vCPUs,_with_the_last_two_starting_from_r²SCAN's_orbitals": {"the start in PBEsol": 268, "r²SCAN": 460, "LAK": 490, "HSE06": 2956}, "run_times": ["r²SCAN ground state, with core levels and field gradients, in VASP, 2 runs (171 to 172 atoms): 720 to 1,209 s each on 16 vCPUs (Intel Xeon).", "single points with a core hole in r²SCAN, then LAK, then HSE06, in VASP, 2 runs (172 atoms): 4,100 to 4,254 s each on 16 vCPUs (AMD EPYC).", "LAK ground state, with core levels and field gradients, in VASP (172 atoms): 945 s on 16 vCPUs (AMD EPYC).", "HSE06 ground state, with core levels and field gradients, in VASP (172 atoms): 3,688 s on 16 vCPUs (AMD EPYC)."]}